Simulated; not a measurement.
{"material": "amorphous ZrO₂", "defect": "Y in place of Zr", "method": "These results are calculated by density functional theory, in the hybrid HSE06 unless a key names another functional. The film is modelled by 6 periodic cells, with no surface, which were chosen from 12 for a low energy and a wide gap. First the learned potential PET-MAD-S 1.6 quenched them from the melt at about 70 K/ps, with springs to keep hot anions from pairing. r²SCAN then aged each by keeping whichever of over 100 local disturbances lowered it, and r²SCAN+rVV10 relaxed it to zero stress. Plain r²SCAN then relaxed its atoms once more. Each site is a random Zr atom of a cell. The film only relaxes about the defect, and isn't melted or annealed with it, so an impurity that was there during growth may be bonded otherwise. Our plane-wave PAW DFT code relaxed each charge at fixed volume and spin, first in r²SCAN (500 eV) from distorted starts and from the neighbouring charges' structures, and then in HSE06 (450 eV) from the best of those, at Γ. Spin–orbit coupling and zero-point motion are left out. Charged cells have Kumagai and Oba's correction, and vertical levels that of Gake et al., both in our own code, with the film's dielectric constants from perturbation theory in r²SCAN, at Γ in one to three of its cells.", "known_error": "In our tests, mostly on vacancies, H and main-group guests in oxides and nitrides, a site's thermodynamic level in HSE06 moved by 0.05 eV in VASP at the same structures (root mean square), by 0.2 in a cell four times as large, and by 0.2 with 60% more starts, which moved a mean of six sites by 0.1. Most hardly moved, and a few by 1 eV or more. Those starts moved HSE06's vertical levels by 0.4 eV, and formation energies in both HSE06 and r²SCAN by 0.2, apart from two sites in Si₃N₄. Where we compared them, HSE06's gaps of such cells lay from about 1.5 eV under measured ones (SiO₂ and AlN) to about 1 over (Nb₂O₅), so whether a level near an edge is in a real film's gap isn't settled.", "check_against_measurements": "In HSE06, eleven vertical levels in amorphous oxides were 0.9 eV from measured absorption, photoemission and detrapping energies (root mean square), which misses our bar of 0.6, though an absorption also has the attraction that these leave out. The error in a change was 1.2 eV, against 2.1 for predicting none. HSE06's thermodynamic levels in two silicate glasses failed against redox potentials in melts: under 80% of pairs were in order, and changes were worse than predicting none. A melt compensates each charge and these cells don't, and the errors follow the defect's charge, by about 1 eV for each unit.", "definitions": "A level is the Fermi level at which two relaxed charges are equal in energy, whatever barrier lies between them. A vertical level keeps the atoms of its first charge, and has no attraction between electron and hole. Each method's edges are its own highest filled and lowest empty levels of the same cell with nothing added. They can be tail states, and they and the film's own traps can lie on the miscoordinated atoms that a fast quench leaves. U is the level at which a charge gains an electron less that at which it loses one. It is given only at sites where every carrier is on or beside the defect, and the spin on the Y changes in both steps with no bond between anions made or broken, so its mean needn't be the difference of the mean levels. A carrier counts as spread if under about half of it lies in a sphere of 15 atoms' volume. So small a cell can't hold a shallow, hydrogen-like state. A state with no unpaired electron is spin-restricted. Each method has its own state of each charge, which is the lowest that it found, except that one with a spread carrier has to be 0.7 eV lower to count, and one with a carrier trapped elsewhere 0.5 eV. Charges that weren't tried can be lower, as the film itself can trap further carriers. A bond is any contact within 0.45 Å of the covalent radii's sum that no third atom bridges at over 80°. Formation energies have the Fermi level at the method's own valence edge, and exchange atoms with hcp Y and ω-Zr. They leave out what the glass itself gained, where undoing the defect shows a gain. If the Y held all the change, its formal valence would be the charge plus 4.", "charges_tried": ["0", "−1"], "sites": 6, "levels": [{"charges": "0/−1", "above_valence_edge_in_hse06_ev": {"mean": 0.97, "standard_deviation": 0.15, "sites": 6}, "below_conduction_edge_in_hse06_ev": {"mean": 4.24, "standard_deviation": 0.23, "sites": 6}, "above_valence_edge_by_site_in_hse06_ev": [0.74, 0.84, 0.97, 1.02, 1.15, 1.08], "above_valence_edge_where_all_carriers_are_on_or_beside_the_defect_in_hse06_ev": {"mean": 0.95, "standard_deviation": 0.2, "sites": 3}, "above_valence_edge_in_r2scan_ev": {"mean": 0.31, "standard_deviation": 0.15, "sites": 6}, "notes_on_hse06": ["At 3 of the 6 sites the spin changes on the atoms beside the Y, and hardly on the Y itself.", "At 3 of the 6 sites a carrier lies mainly on the film's atoms beyond the defect's first neighbours at charge 0, in a trap that the film has anyway or that the defect made."]}], "vertical_levels": [{"from_charge": "0", "to_charge": "−1", "above_valence_edge_in_hse06_ev": {"mean": 2.64, "standard_deviation": 0.18, "sites": 3}, "below_conduction_edge_in_hse06_ev": {"mean": 2.59, "standard_deviation": 0.24, "sites": 3}, "above_valence_edge_by_site_in_hse06_ev": [2.43, null, 2.77, null, 2.72, null], "notes_on_hse06": ["At 3 of the 6 sites there is no value, as a carrier lay away from the defect, the orbital nearest the gap wasn't the defect's, the changed state wasn't found on it, or a calculation failed. The mean leaves such sites out."]}], "states_in_hse06": [{"charge": "0", "sites_by_where_its_carriers_lie": {"on or beside the defect": 3, "some trapped elsewhere in the film": 3}, "sites_where_it_is_the_lowest_of_the_charges_tried_somewhere_in_the_gap": 6, "sites_by_unpaired_electrons": {"1": 6}, "sites_by_element_with_most_spin": {"O": 6}, "the_guests_spin_and_bonds_are_of": "the 3 of these sites with no carrier elsewhere", "spin_on_the_added_Y_where_the_state_has_unpaired_electrons": {"mean": 0.0, "standard_deviation": 0.01, "sites": 3}, "bonds_of_the_added_Y": {"O": {"mean_number": 7.7, "mean_length_angstrom": 2.36}}, "formation_energy_in_r2scan_ev": {"mean": 2.17, "standard_deviation": 0.23, "sites": 6}}, {"charge": "−1", "sites_where_it_is_the_lowest_of_the_charges_tried_somewhere_in_the_gap": 6, "sites_by_unpaired_electrons": {"0": 6}, "bonds_of_the_added_Y": {"O": {"mean_number": 7.0, "mean_length_angstrom": 2.32}}, "formation_energy_in_r2scan_ev": {"mean": 2.48, "standard_deviation": 0.24, "sites": 6}}], "film": {"cells": 6, "atoms_in_a_cell": {"O": 72, "Zr": 36}, "atoms_of_all_its_cells_by_number_of_bonds_in_r2scan": {"O": {"2": 12, "3": 262, "4": 156, "5": 2}, "Zr": {"5": 6, "6": 79, "7": 109, "8": 21, "9": 1}}, "density_in_r2scan_rvv10_g_per_cm3": 5.51, "static_dielectric_constant_in_r2scan": 21.55, "electronic_dielectric_constant_in_r2scan": 4.72, "gap_in_hse06_ev": 5.21, "gap_in_r2scan_ev": 4.05, "cells_found_to_trap_one_hole_stably_with_nothing_added_in_hse06": "6 of 6", "level_of_that_hole_above_valence_edge_in_hse06_ev": {"mean": 0.97, "standard_deviation": 0.06, "sites": 6}, "cells_found_to_trap_one_electron_stably_with_nothing_added_in_hse06": "6 of 6", "level_of_that_electron_above_valence_edge_in_hse06_ev": {"mean": 4.61, "standard_deviation": 0.12, "sites": 6}}, "run_times": ["a batch of r²SCAN relaxations in our DFT code, 48 runs (108 atoms): 10 to 495 s each on 16 vCPUs (AMD EPYC).", "a batch of HSE06 relaxations in our DFT code, 25 runs (108 atoms): 35 to 1,004 s each on 16 vCPUs (AMD EPYC).", "a batch of HSE06 single points in our DFT code, 3 runs (108 atoms): 35 to 44 s each on 16 vCPUs (AMD EPYC)."]}